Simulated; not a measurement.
{"formula": "MnRhPtGa", "space_group": "Pmmm", "property": "magnetic ground state among collinear orders", "method": {"name": "r²SCAN", "program": "dft", "known_error": "On metals of V to Ni other than oxides and halides in our tests, it told rightly whether a magnet has a net moment or is an antiferromagnet in 82 of 96, made strong magnets' net moments 14% too large on average, and gave moments to 13 of 22 that have no magnetic order. Its competing phases and elements may have used any of our builds. Put on one zero, their energies agreed within 0.13 meV per atom in nine of ten, but about one magnetic run in fifty ended in another state."}, "notes": ["The moments are spins alone, and a site's is that within a sphere whose radius is about 0.4 of its atom's shortest bond.", "The values with spin–orbit coupling rest on a further run, with no atom moved and the spins started along c. All the others leave it out.", "Plain r²SCAN's moments in the antiferromagnetic metals that we tested were about right where the measured ones are large, but 1 to 2 μB too high where those are about 2 μB or less. Plain r²SCAN also gives moments, small or large, to many metals that have no magnetic order."], "caution": "Some of these results are doubtful; see the notes after them.", "structure": {"cell": {"a": 3.409, "b": 4.052, "c": 4.125}, "sites": [["Mn", "1a", 0, 0, 0], ["Rh", "1d", 0.5, 0, 0.5], ["Pt", "1f", 0.5, 0.5, 0], ["Ga", "1g", 0, 0.5, 0.5]], "relaxed_in": "r²SCAN", "starting_structure": "a calculated one from the Alexandria database"}, "values": {"magnetic_order": "antiferromagnetic", "kind_of_order_is_decided_in_this_method": true, "net_moment_μB_per_formula_unit": 0.0, "site_moments_μB": {"Mn": [4.0, -4.0]}, "with_spin_orbit": {"sizes_of_spin_moments_μB": {"Mn": 3.99}}, "without_it_on_the_same_k_points": {"sizes_of_spin_moments_μB": {"Mn": 4.0}}, "list_of_orders": [{"order": "the ground state's order (spins opposed in none of the Mn–Mn pairs at 3.37 Å, all at 4.09 Å and all at 4.15 Å)", "energy_meV_per_magnetic_atom": -15.6}, {"order": "spins opposed in none of the Mn–Mn pairs at 3.37 Å, all at 4.09 Å and none at 4.15 Å", "energy_meV_per_magnetic_atom": -6.9}, {"order": "parallel spins", "energy_meV_per_magnetic_atom": 0}, {"order": "spins opposed in all of the Mn–Mn pairs at 3.37 Å, none at 4.09 Å and none at 4.15 Å", "energy_meV_per_magnetic_atom": 27}]}, "ground_state": {"method": "r²SCAN", "program": "dft", "energy_above_hull_meV_per_atom": 59}, "notes_on_the_results": {"notes": ["By their coarse meshes of k-points, the list's energies can be several meV off.", "Spins are parallel out to 3.41 Å, and opposed in all of the Mn–Mn pairs at 4.05 Å and in all at 4.12 Å. The spins form alternating (011) layers, 2.9 Å apart.", "This is the lowest state found from ten collinear starts. The list's distances and energies, per Mn, are from rougher runs with fewer k-points, on the structure relaxed from parallel spins. With the two compared states relaxed and with the full k-points, this state lies 15.2 meV per Mn below parallel spins. The list leaves out further states, from +33 up."]}}